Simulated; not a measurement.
{"formula": "CsBC3ClF9", "space_group": "P2_13", "property": "orbital make-up of the electronic states", "method": {"name": "r²SCAN, with Löwdin's projections of the states", "program": "our DFT code", "known_error": "In our tests on 61 crystals, our DFT code and VASP agreed within 0.05 eV on a centre and 1 point on a share nine times in ten, but another choice of orbitals often changes a share by 10 to 60% of itself, and typically moves a centre by 0.1 eV, or by 0.3 for an early metal's d and 0.7 for a metal's p."}, "notes": ["Our DFT code projects the states on free atoms' orbitals, made orthogonal by Löwdin's method, and our own script averages over energy, so counts and shares are approximate.", "A shell's centre is the mean energy of the middle 80% of its filled states, over all its element's atoms, and its marks are the means around their 10% and 90% points. Its count includes its share of the bonds, so a formally empty shell has one too.", "What a shell has below the lowest energy that is counted, as in the 2s bands of N, O and F, is left out, so its count can be short.", "Energies are from the valence-band top, and states are counted down to −12 eV, or −17 for Cs 5p. A shell may have gaps between its marks, so its centre is a mean and needn't be a level. Weight in a distant band can pull a mark far out, and the centre too.", "The shares of the highest filled and the lowest empty state are means over any states that are degenerate with them. Those within 0.3 eV can differ, since a flatter band nearby can outweigh that state.", "The rest of the states lies in shells that aren't named, such as most elements' outer s, or in no orbital, as between the atoms. At the lowest empty state it is so large that the named shells are a poor description. Most metals' empty p shells aren't projected on, so their neighbours' counts and shares take in part of that weight.", "The empty d shell of Cs isn't projected on, so the other atoms' shares take in part of that weight.", "These states are calculated without spin–orbit coupling, which would split Cs 5p.", "The remaining notes are on the crystal's structure and ground state.", "The gap of a halide in r²SCAN is typically 25 to 35% too narrow, by our tests."], "structure": {"cell": {"a": 9.706}, "sites": [["Cs", "4a", 0.0551, 0.0551, 0.0551], ["B", "4a", 0.508, 0.508, 0.508], ["C", "12b", 0.0097, 0.9289, 0.6473], ["Cl", "4a", 0.6198, 0.6198, 0.6198], ["F", "12b", 0.0131, 0.7418, 0.9497], ["F", "12b", 0.0582, 0.3065, 0.8432], ["F", "12b", 0.0961, 0.1969, 0.3614]], "relaxed_in": "r²SCAN", "starting_structure": "a measured one from the Crystallography Open Database"}, "values": {"filled_shells": {"Cs 5p": {"electrons_per_atom": 6.0, "centre_eV": -5.32, "lower_mark_eV": -5.6, "upper_mark_eV": -4.7}, "B 2p": {"electrons_per_atom": 2.1, "centre_eV": -3.13, "lower_mark_eV": -8.8, "upper_mark_eV": -0.4}, "C 2p": {"electrons_per_atom": 1.6, "centre_eV": -6.6, "lower_mark_eV": -8.3, "upper_mark_eV": -1.1}, "Cl 3p": {"electrons_per_atom": 5.3, "centre_eV": -1.0, "lower_mark_eV": -3.6, "upper_mark_eV": 0.0}, "F 2p": {"electrons_per_atom": 5.4, "centre_eV": -4.27, "lower_mark_eV": -8.2, "upper_mark_eV": -2.1}}, "shares_within_0.3_eV_of_the_valence_band_top_percent": {"Cl 3p": 58, "F 2p": 18, "C 2p": 10, "B 2p": 6, "the rest": 7}, "shares_within_0.3_eV_of_the_conduction_band_bottom_percent": {"B 2p": 27, "C 2p": 20, "Cl 3p": 14, "F 2p": 11, "the rest": 28}, "shares_of_the_highest_filled_state_percent": {"Cl 3p": 58, "F 2p": 19, "C 2p": 10, "B 2p": 6, "the rest": 7}, "shares_of_the_lowest_empty_state_percent": {"B 2p": 23, "C 2p": 15, "F 2p": 9, "Cl 3p": 9, "the rest": 43}}, "ground_state": {"method": "r²SCAN", "program": "our DFT code", "energy_above_hull_meV_per_atom": 345, "magnetic_order": "none"}, "notes_on_the_results": {"notes": ["The highest energy at which Cs 5p holds most of the states is −5.23 eV, and the next band begins 0.95 eV above that."]}, "run_times": {"this_property": ["Our DFT code, r²SCAN single point with density of states (60 atoms, 3×3×3 k-mesh, 6×6×6 k-mesh for the density of states): 2.6 min on 16 vCPUs (AMD EPYC)."]}}